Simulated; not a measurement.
{"series": "Core levels of the products of the adsorption of fluorinating gases on amorphous Al₂O₃ with 7.2 F per nm²", "what_changes": "the gas", "about": "These values are gathered from the members' own records, and the series may have further members that aren't given here. A pair of members is compared in the methods that have both. The methods disagree on it if two put it in opposite orders, each by more than any stated margin, and it's otherwise too close to tell if one is within that margin. Signs are counted likewise. A percentage is null where the mean size is within the margin. Agreement between methods doesn't show that they're right.", "quantities": [{"quantity": "F 1s binding energy from the clean face's vacuum level, in eV", "methods_and_checks": ["Plane-wave PAW DFT in VASP 6.6.1, as the difference of total energies with and without a core hole, corrected on a surface for the hole's periodic images. Each functional takes the same structure, which r²SCAN+rVV10 in our DFT code relaxed, mostly from a learned potential's proposal. Each element's binding energies are tied to one measured line, so the functionals' agreement on their size shows little, and it's their changes between members that test them. The runs have a frozen core, and on our test molecules r²SCAN's 2p shifts of Al, Si, P and S were on average 6 to 7% larger than all-electron PySCF's, by up to 0.6 eV, and some metals' were off by as large a share or more. A small shift whose initial- and final-state parts nearly cancel can be off by a larger one. A member with unlike atoms of an element gives the sort that its note names. Unless the quantity names an element, that atom can be of another element from one member to the next, as the one that binds comes first. Outside metals each face has its own zero, its vacuum level, so a change of binding energy between faces includes that of their potentials, and spectra wouldn't show it as it stands. Members can differ in their site and coverage, and their own records have the known errors."], "members": [{"member": "HF", "note": "1s of F, bonded to 3 Al of the surface; its sort is unchecked against measurements", "r²SCAN": 693.29, "HSE06": 693.2, "PBEsol": 693.18}, {"member": "F2", "note": "1s of F, bonded to 2 Al of the surface; the mean of 1 at 691.71 and 1 at 695.09 in r²SCAN; its sort is unchecked against measurements", "r²SCAN": 693.4, "HSE06": 693.34, "PBEsol": 693.24}, {"member": "NF3", "note": "1s of F, bonded to 2 Al of the surface; its sort is unchecked against measurements", "r²SCAN": 693.37, "HSE06": 693.27, "PBEsol": 693.19}, {"member": "XeF2", "note": "1s of F, bonded to 2 Al of the surface; its sort is unchecked against measurements", "r²SCAN": 694.92, "HSE06": 694.9, "PBEsol": 694.7}], "agreement": {"margin": 0.1, "all methods": {"on_each_member's_sign": {"agree": 4, "disagree": 0}, "on_each_pair's_order": {"agree": 3, "disagree": 0, "too_close_to_tell": 3}}, "HSE06 against r²SCAN": {"on_each_member's_sign": {"agree": 4, "disagree": 0}, "on_each_pair's_order": {"agree": 4, "disagree": 0, "too_close_to_tell": 2}, "mean_difference": -0.0675, "mean_absolute_difference_as_percent_of_the_mean_size": 0.0, "mean_absolute_difference_in_changes_between_members_as_percent_of_their_mean_size": 5.5}, "PBEsol against r²SCAN": {"on_each_member's_sign": {"agree": 4, "disagree": 0}, "on_each_pair's_order": {"agree": 3, "disagree": 0, "too_close_to_tell": 3}, "mean_difference": -0.167, "mean_absolute_difference_as_percent_of_the_mean_size": 0.0, "mean_absolute_difference_in_changes_between_members_as_percent_of_their_mean_size": 7.1}}}, {"quantity": "shift of the named atom's line from the free molecule's, in eV", "methods_and_checks": ["Plane-wave PAW DFT in VASP 6.6.1, as the difference of total energies with and without a core hole, corrected on a surface for the hole's periodic images. Each functional takes the same structure, which r²SCAN+rVV10 in our DFT code relaxed, mostly from a learned potential's proposal. Each element's binding energies are tied to one measured line, so the functionals' agreement on their size shows little, and it's their changes between members that test them. The runs have a frozen core, and on our test molecules r²SCAN's 2p shifts of Al, Si, P and S were on average 6 to 7% larger than all-electron PySCF's, by up to 0.6 eV, and some metals' were off by as large a share or more. A small shift whose initial- and final-state parts nearly cancel can be off by a larger one. A member with unlike atoms of an element gives the sort that its note names. Unless the quantity names an element, that atom can be of another element from one member to the next, as the one that binds comes first. Outside metals each face has its own zero, its vacuum level, so a change of binding energy between faces includes that of their potentials, and spectra wouldn't show it as it stands. Members can differ in their site and coverage, and their own records have the known errors."], "members": [{"member": "HF", "note": "1s of F, bonded to 3 Al of the surface; counted from free HF's F bonded to H; its sort is unchecked against measurements", "r²SCAN": -1.02, "HSE06": -1.11, "PBEsol": -1.13}, {"member": "F2", "note": "1s of F, bonded to 2 Al of the surface; the mean of 1 at -5.04 and 1 at -1.66 in r²SCAN; counted from free F2's F bonded to F; its sort is unchecked against measurements", "r²SCAN": -3.35, "HSE06": -3.4, "PBEsol": -3.6}, {"member": "NF3", "note": "1s of F, bonded to 2 Al of the surface; counted from free NF3's F bonded to N; its sort is unchecked against measurements", "r²SCAN": -1.43, "HSE06": -1.58, "PBEsol": -1.59}, {"member": "XeF2", "note": "1s of F, bonded to 2 Al of the surface; counted from free XeF2's F bonded to Xe; its sort is unchecked against measurements", "r²SCAN": 3.58, "HSE06": 3.68, "PBEsol": 3.23}], "agreement": {"margin": 0.1, "all methods": {"on_each_member's_sign": {"agree": 4, "disagree": 0}, "on_each_pair's_order": {"agree": 6, "disagree": 0}}, "HSE06 against r²SCAN": {"on_each_member's_sign": {"agree": 4, "disagree": 0}, "on_each_pair's_order": {"agree": 6, "disagree": 0}, "mean_difference": -0.0475, "mean_absolute_difference_as_percent_of_the_mean_size": 4.2, "mean_absolute_difference_in_changes_between_members_as_percent_of_their_mean_size": 3.7}, "PBEsol against r²SCAN": {"on_each_member's_sign": {"agree": 4, "disagree": 0}, "on_each_pair's_order": {"agree": 6, "disagree": 0}, "mean_difference": -0.218, "mean_absolute_difference_as_percent_of_the_mean_size": 9.3, "mean_absolute_difference_in_changes_between_members_as_percent_of_their_mean_size": 3.8}}}, {"quantity": "shift from the substrate's own line, of a surface atom that the species has changed, in eV", "methods_and_checks": ["Plane-wave PAW DFT in VASP 6.6.1, as the difference of total energies with and without a core hole, corrected on a surface for the hole's periodic images. Each functional takes the same structure, which r²SCAN+rVV10 in our DFT code relaxed, mostly from a learned potential's proposal. Each element's binding energies are tied to one measured line, so the functionals' agreement on their size shows little, and it's their changes between members that test them. The runs have a frozen core, and on our test molecules r²SCAN's 2p shifts of Al, Si, P and S were on average 6 to 7% larger than all-electron PySCF's, by up to 0.6 eV, and some metals' were off by as large a share or more. A small shift whose initial- and final-state parts nearly cancel can be off by a larger one. A member with unlike atoms of an element gives the sort that its note names. Unless the quantity names an element, that atom can be of another element from one member to the next, as the one that binds comes first. Outside metals each face has its own zero, its vacuum level, so a change of binding energy between faces includes that of their potentials, and spectra wouldn't show it as it stands. Members can differ in their site and coverage, and their own records have the known errors."], "members": [{"member": "HF", "note": "2p3/2 of surface Al bonded to 3 O and F, and to F of the species; its sort is unchecked against measurements", "r²SCAN": 0.38, "HSE06": 0.36, "PBEsol": 0.36}, {"member": "F2", "note": "2p3/2 of surface Al bonded to 3 O and F, and to F of the species; its sort is unchecked against measurements", "r²SCAN": 0.89, "HSE06": 0.93, "PBEsol": 0.81}, {"member": "NF3", "note": "2p3/2 of surface Al bonded to 2 F and O, and to 2 F of the species; its sort is unchecked against measurements", "r²SCAN": 0.86, "HSE06": 0.85, "PBEsol": 0.79}, {"member": "XeF2", "note": "2p3/2 of surface Al bonded to F and 3 O, and to F of the species; the mean of 1 at 0.39 and 1 at 1.03 in r²SCAN; its sort is unchecked against measurements", "r²SCAN": 0.71, "HSE06": 0.74, "PBEsol": 0.63}], "agreement": {"margin": 0.1, "all methods": {"on_each_member's_sign": {"agree": 4, "disagree": 0}, "on_each_pair's_order": {"agree": 5, "disagree": 0, "too_close_to_tell": 1}}, "HSE06 against r²SCAN": {"on_each_member's_sign": {"agree": 4, "disagree": 0}, "on_each_pair's_order": {"agree": 5, "disagree": 0, "too_close_to_tell": 1}, "mean_difference": 0.01, "mean_absolute_difference_as_percent_of_the_mean_size": 3.5, "mean_absolute_difference_in_changes_between_members_as_percent_of_their_mean_size": 13.1}, "PBEsol against r²SCAN": {"on_each_member's_sign": {"agree": 4, "disagree": 0}, "on_each_pair's_order": {"agree": 5, "disagree": 0, "too_close_to_tell": 1}, "mean_difference": -0.0625, "mean_absolute_difference_as_percent_of_the_mean_size": 8.8, "mean_absolute_difference_in_changes_between_members_as_percent_of_their_mean_size": 11.3}}}]}